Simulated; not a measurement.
{"formula": "La2W3O12", "space_group": "C2/c", "property": "band gap", "method": {"name": "HSE06, without phonons or spin–orbit coupling, but for the values that name the coupling", "program": "dft"}, "notes": ["The change that spin–orbit coupling makes to the gap is from HSE06 made self-consistent with it.", "Coordinates of k are in the reciprocal axes of the conventional cell."], "structure": {"cell": {"a": 7.902, "b": 11.846, "c": 11.717, "beta": 109.42}, "sites": [["La", "8f", 0.1816, 0.1264, 0.096], ["W", "4e", 0, 0.8819, 0.25], ["W", "8f", 0.1543, 0.3537, 0.5464], ["O", "8f", 0.0123, 0.0404, 0.8853], ["O", "8f", 0.0685, 0.3001, 0.9617], ["O", "8f", 0.1179, 0.2126, 0.4266], ["O", "8f", 0.1373, 0.4613, 0.4413], ["O", "8f", 0.1909, 0.2043, 0.7803], ["O", "8f", 0.219, 0.4223, 0.69]], "relaxed_in": "r²SCAN", "starting_structure": "a calculated one from the Materials Project"}, "values": {"band_gap_eV": 5.35, "gap_type": "indirect", "valence_top_at": "zone-boundary point k = (0, 1, 0)", "conduction_bottom_at": "Γ", "least_direct_gap_eV": 5.43, "least_direct_gap_at": "Γ", "band_gap_with_spin_orbit_eV": 5.33, "least_direct_gap_with_spin_orbit_eV": 5.41}, "ground_state": {"method": "r²SCAN", "program": "dft", "energy_above_hull_meV_per_atom": 0, "band_gap_eV": 4.28, "band_gap_with_spin_orbit_eV": 4.25, "magnetic_order": "none"}, "notes_on_the_results": {"on_the_method": {"known_error": "In our tests on 35 oxides of early transition metals to which it gave over 4 eV, HSE06's gap was always wider than the measured one, mostly an edge of absorption, by 1.0 eV on average."}}, "run_times": {"this_property": ["HSE06 single point with band energies, 2 runs (34 atoms, bands at 1 k-point): 30 s (9 k-points) and 33 s (12 k-points) on 16 vCPUs.", "HSE06+SOC single point with band energies (34 atoms, 9 k-points, bands at 1 k-point): 93 s on 32 vCPUs (AMD EPYC).", "Together these used 66 vCPU-minutes."]}}